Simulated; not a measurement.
{"material": "amorphous As₃₁Ge₇Se₆₂", "nominal_atomic_percent": {"As": 31.0, "Ge": 7.0, "Se": 62.0}, "how_its_cells_were_made": "A learned potential (a NEP) cooled 6 melts of about 100 atoms (starting temperature 1200 K) at 0.7 K/ps, under 0.3 GPa, and another, PET-MAD, annealed them. VASP, in r²SCAN+rVV10 without spin, then relaxed each glass's atoms and volume at 0 K. The melts were cooled under a load, which was chosen to bring six trial glasses near their measured densities. So fast a quench leaves more disorder than a real glass has, and the composition may really crystallise or unmix.", "cells": 6, "density": {"method": "The volume that VASP's r²SCAN+rVV10 gave after the learned potential's quench.", "known_error": "It was about 4% under the measured density in 32 chalcogenide glasses and films.", "g_per_cm3": 4.29}, "thermal_conductivity": {"method": "Calculated by the harmonic theory of Allen and Feldman, in r²SCAN+rVV10 without spin, by our plane-wave PAW DFT code. That relaxed each cell's atoms again at its volume, to 0.003 eV/Å, and found its force constants by perturbation theory, at 300 eV and Γ. They were interpolated to 4×4×4 wavevectors, with the long-ranged forces of the Born charges. A mode's diffusivity sums its couplings to the others by the heat flux, and we gave that sum's delta function a Gaussian's standard deviation of 0.37 to 0.4 meV, which is four spacings of the lower half of the modes. The modes have Bose–Einstein statistics, and the structure is frozen at every temperature. Anharmonicity, the long free paths of sound waves, any electrons' heat and a film's interfaces are left out.", "known_error": "It usually reads low, and it failed its check on changes. For about 35 chalcogenide glasses and films at room temperature, it gave a median of about 0.75 of the measured value, and 0.6 to 1.15 for eight in ten. Most bulk selenides read about 0.7, as did Ge₂Sb₂Te₅, the best-measured film, while one laboratory's films and two Te-rich glasses mostly read high. It followed the changes among bulk Ge–Ga–Se glasses, but among like tellurides it did worse than assuming none. Other temperatures are unchecked, and many such glasses soften or crystallise below 600 K.", "numerical_tests": "In tests on about ten chalcogenide cells, another k-point moved the value at 300 K by up to 4%, and the recommended 500 eV by about 1% at most. Leaving out the Born charges' forces lowered it by 2 to 6%. VASP's force constants, with our own sum, gave 7% more in one cell. Twice the atoms moved GeSe₂'s by −1 ± 3%.", "cautions": ["Some of these results are doubtful; see the notes after them."], "at_300_k_w_per_m_k": 0.144, "its_standard_error_over_the_cells": 0.005, "by_cell_at_300_k_w_per_m_k": {"1": 0.138, "2": 0.133, "3": 0.14, "4": 0.165, "5": 0.155, "6": 0.132}, "thermal_diffusivity_at_300_k_mm2_per_s": 0.11, "by_temperature_w_per_m_k": {"100 K": 0.128, "150 K": 0.137, "200 K": 0.141, "250 K": 0.143, "300 K": 0.144, "400 K": 0.145, "500 K": 0.146, "600 K": 0.146}, "notes_on_the_results": {"cautions": ["In cell 4, some interpolated modes away from Γ are imaginary, and are left out."]}}, "minimum_thermal_conductivity": {"method": "Cahill and Pohl's formula, for comparison, with the speeds of sound from Voigt's averages of VASP's r²SCAN+rVV10 elastic constants. For those a learned potential proposed how the ions follow a strain.", "known_error": "It reads high. For about 35 chalcogenides, the value at 300 K was a median 1.3 times the measured one, and 1.1 to 2.1 for eight in ten. Such cells' Young's moduli average about 14% under the measured ones, so the speeds are probably a little low.", "longitudinal_and_transverse_speeds_km_per_s": [2.07, 1.07], "at_300_k_w_per_m_k": 0.24, "at_high_temperature_w_per_m_k": 0.24}, "thermodynamics": {"method": "Our harmonic sums over the same r²SCAN+rVV10 modes of our DFT code, at constant volume.", "known_error": "They weren't checked against measurements. They leave out anharmonicity, expansion, the glass transition and the configurational entropy.", "heat_capacity_j_per_g_k": {"100 K": 0.223, "150 K": 0.267, "200 K": 0.288, "250 K": 0.299, "300 K": 0.306, "400 K": 0.313, "500 K": 0.317, "600 K": 0.318}, "vibrational_entropy_at_300_k_j_per_k_and_mole_of_atoms": 41.6, "zero_point_energy_mev_per_atom": 26.7}, "vibrations": {"method": "Our sums over the same harmonic r²SCAN+rVV10 modes and Allen–Feldman diffusivities of our DFT code, with the cells pooled. A participation ratio is 1 where all atoms share a mode's energy equally.", "known_error": "They weren't checked against measurements. In four cells of various glasses, VASP's wavenumbers agreed within about 5 cm⁻¹ (root mean square). So small a cell describes the lowest band poorly, and overstates a localised mode's participation ratio.", "columns": ["per cent of the modes", "their mean diffusivity in mm²/s", "per cent of the conductivity at 300 K", "their mean participation ratio at Γ", "per cent of the infrared intensity at Γ, by the Born charges of every cell"], "by_wavenumber_per_cm": {"0 to 20": [3.3, 0.42, 13.2, 0.47, 0.1], "20 to 40": [9.3, 0.266, 23.7, 0.47, 0.6], "40 to 60": [10.5, 0.191, 19.2, 0.45, 1.2], "60 to 80": [10.2, 0.143, 14.0, 0.45, 1.9], "80 to 100": [9.6, 0.109, 10.0, 0.42, 2.5], "100 to 120": [8.2, 0.081, 6.2, 0.38, 3.0], "120 to 140": [5.4, 0.042, 2.1, 0.25, 1.8], "140 to 160": [2.8, 0.015, 0.4, 0.14, 1.4], "160 to 180": [0.5, 0.026, 0.1, 0.06, 3.8], "180 to 200": [2.8, 0.016, 0.4, 0.1, 8.6], "200 to 220": [6.6, 0.039, 2.3, 0.18, 25.9], "220 to 240": [8.9, 0.045, 3.5, 0.22, 20.6], "240 to 260": [9.2, 0.033, 2.6, 0.21, 10.0], "260 to 280": [7.6, 0.028, 1.8, 0.18, 8.2], "280 to 300": [3.4, 0.015, 0.4, 0.09, 6.0], "300 to 320": [1.7, 0.008, 0.1, 0.05, 4.0], "320 to 340": [0.1, 0.004, 0.0, 0.02, 0.3]}}, "dielectric_response": {"method": "Perturbation theory in r²SCAN+rVV10 by our DFT code, on one shifted k-point, with the ions' part from the harmonic modes at Γ. One soft mode can dominate that part in a cell, so these are medians over every cell.", "known_error": "These weren't checked against measurements, and defect levels in a quenched cell's gap can inflate them. In 99 chalcogenide cells the electronic constant was a median 6% above that of a method in VASP, and the static one 9%. In cells 3 and 5, the program warned that the k-points may be too few for this response.", "electronic_dielectric_constant": 7.53, "static_dielectric_constant": 10.6, "mean_born_charges_e": {"As": 1.67, "Ge": 2.45, "Se": -1.12}}, "run_times": ["r²SCAN+rVV10 relaxation, perturbation theory with a field and Allen–Feldman sums in our DFT code, 6 runs (97 to 103 atoms): 807 to 1,319 s each on 16 vCPUs (AMD EPYC)."]}